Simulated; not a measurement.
{"formula": "Pu2Cl3F", "space_group": "C2/m", "property": "magnetic ordering temperature, exchange couplings and magnons", "method": {"name": "r²SCAN linear response, with a classical Monte Carlo", "program": "The DFT code and UppASD 6.0.2", "known_error": "Our tests had too few crystals with such spins to give its error, but a weak ferromagnet's temperature can be over ten times too high."}, "notes": ["These values belong to the calculated collinear order, which may well not be the real one, and another order would have others.", "The spins are turned slightly, with all the electrons free to relax, and the energy is mapped on E = −Σ J e·e over pairs of unit vectors, so a positive J favours parallel spins.", "The response is on a k-mesh of 144 points, with 252 empty bands and a smearing of 0.1 eV.", "The response leaves out the U with which the crystal was relaxed.", "The Curie–Weiss temperature is much rougher than an ordering temperature, and can have the wrong sign where couplings compete.", "An element's sites are numbered as they come in the structure.", "The remaining notes are on the crystal's structure and ground state.", "The ground state's moments on plutonium are the spins alone, without the orbital moments that spin–orbit coupling brings. The real moments on plutonium, and their order, may be quite different, and in many such metals they vanish.", "r²SCAN+U can choose the wrong magnetic order, or give one to a crystal that really has none."], "caution": "Some of these results are doubtful; see the notes after them.", "structure": {"cell": {"a": 15.077, "b": 4.186, "c": 10.618, "beta": 112.22}, "sites": [["Pu", "4i", 0.0944, 0, 0.4492], ["Pu", "4i", 0.3584, 0, 0.1803], ["Cl", "4i", 0.1558, 0, 0.0126], ["Cl", "4i", 0.2737, 0, 0.3847], ["Cl", "4i", 0.4402, 0, 0.7527], ["F", "4i", 0.0884, 0, 0.6861]], "relaxed_in": "r²SCAN+U (U = 1 eV on Pu)", "starting_structure": "a calculated one from the Alexandria database"}, "values": {"neel_temperature_K": null}, "ground_state": {"method": "r²SCAN+U", "program": "dft", "energy_above_hull_meV_per_atom": 35, "magnetic_order": "antiferromagnetic", "kind_of_order_is_decided_in_this_method": false}, "notes_on_the_results": {"notes": ["Because of the f moments of Pu, none of the figures below is given as a value.", "An oxide or a halide without a gap is often a false metal, whose couplings can be far from the real crystal's.", "In this calculation it is a metal. Its spins are Pu1 6.10 and Pu2 5.67 μB, with what they induce around them. Spin–orbit coupling is left out, and the functional describes the f moments of Pu badly, so what follows may be far from the truth.", "The chief couplings in meV, each with the first atom's number of such neighbours and how their spins lie: Pu1–Pu1 +62.0 (1 at 3.40 Å, parallel), +12.1 (2 at 4.19 Å, parallel); Pu1–Pu2 −2.4 (2 at 4.19 Å, opposed), −2.4 (2 at 4.27 Å, opposed), +1.3 (1 at 5.71 Å, parallel); Pu2–Pu2 +1.9 (2 at 4.19 Å, parallel), +6.8 (2 at 4.50 Å, parallel).", "All of one atom's couplings add up to: Pu1 +97.8, Pu2 +29.6 meV. In such a sum each counts as positive where it favours this order. The model fades them out between 7 and 14 Å, and each sum is of the faded ones, though the chief couplings are given whole. In the model, parallel spins lie 12 meV per spin above this order, with the structure held.", "In the model this order is stable against every small turn, so no spiral, canting or other order lies lower.", "In a classical Monte Carlo (UppASD) it orders at 111 K, against 336 K in mean field. The Curie–Weiss temperature is +161 K.", "Magnons, by UppASD's linear spin-wave theory without anisotropy: their band is 61 meV wide, and long waves travel at 3.6 km/s in the fastest direction and 1.9 in the slowest. The higher magnons would be broadened by the electrons' spin flips.", "The remaining notes are on the crystal's structure and ground state.", "The lowest calculated mixture of competing phases rests on the fitted energy of Pu, with which that metal's compounds can be off by 1 eV for each of its atoms. Alloys and other metal-rich compounds of Pu are left out in r²SCAN+U, and one of them might lower the mixture.", "The magnetic order is undecided, since the lowest states are too close to rank with confidence.", "The crystal comes out as a metal with its U, which suits insulators: a U favours moments, and an order of charges or orbitals that would open a gap can be missed."]}, "run_times": {"this_property": ["r²SCAN single point (24 atoms, 40 k-points, spin-polarised, light settings): 69 s on 16 vCPUs (Intel Xeon).", "r²SCAN single point with exchange couplings (24 atoms, 144 k-points, spin-polarised): 83 min on 32 vCPUs (Intel Xeon).", "UppASD, classical Heisenberg Monte Carlo temperature scan with the model's ground state and spin waves (8 spins and 576 couplings per cell, supercells of some thousands of spins): 29 s on 16 vCPUs (AMD EPYC).", "Together these used 45 vCPU-hours."]}}